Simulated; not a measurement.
{"formula": "Y5Sn", "space_group": "Cmmm", "property": "a calculation that gave no result", "of": {"calculation": "magnetocrystalline anisotropy", "settings": {"functional": "r2SCAN", "self-consistent": false}}, "method": {"name": "magnetocrystalline anisotropy, for the crystal as relaxed in r²SCAN", "program": "dft"}, "caution": "The crystal's structure or ground state is in some doubt; see the notes after the results.", "structure": {"cell": {"a": 4.865, "b": 15.28, "c": 4.894}, "sites": [["Y", "2a", 0, 0, 0], ["Y", "4i", 0, 0.335, 0], ["Y", "4j", 0, 0.1578, 0.5], ["Sn", "2c", 0.5, 0, 0.5]], "relaxed_in": "r²SCAN", "starting_structure": "a calculated one from the Alexandria database"}, "ground_state": {"method": "r²SCAN", "program": "dft", "energy_above_hull_meV_per_atom": 114, "magnetic_order": "antiferromagnetic", "kind_of_order_is_decided_in_this_method": false}, "notes_on_the_results": {"notes": ["The anisotropy is not settled, since the spins' response to spin–orbit coupling could not be solved.", "The remaining notes are on the crystal's structure and ground state.", "The magnetic order is undecided, since the lowest states are too close to rank with confidence. DFT often gives a metal weak moments that the real one lacks, so this one's may not be real."]}, "run_times": {"this_calculation": ["r²SCAN single point with force-theorem magnetic anisotropy, stopped by an error (12 atoms, 120 k-points, spin-polarised): 53 s on 16 vCPUs (AMD EPYC)."]}}